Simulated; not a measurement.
{"material": "amorphous SiO₂/largely crystalline HfO₂ with an oxide layer of 75% Dy and 25% Rb", "family": "dipole layers between amorphous silica and largely crystalline hafnia", "design": {"dopant": "Rb", "codopant": "Dy", "share": 75}, "added_cations_1e14_per_cm2": {"Dy": 5.44, "Rb": 1.81}, "method": "Learned potentials made this structure. NEP89 quenched the two films, and PET-MAD relaxed them, and then, with every mass set to 25 u, melted the middle of the stack at 5000 K, held it at 3200 K for 4.5 ps, cooled it to 1400 K in 9 ps and then to 100 K, and relaxed it. r²SCAN in our DFT code at 500 eV (PAW, Γ point, dipole correction) then relaxed it for up to 12 steps, towards 0.12 eV/Å. Atoms tagged 0 stayed where the potentials put them, and those tagged 2 moved as one body. The undoped stacks' and crystalline oxides' values were calculated beforehand in our DFT code, with the same PAW files. A threshold shift is the vacuum step of a blank, which is the same stack with a layer of HfO₂, less this stack's. The learned potential is poor for open 4f shells, so it melted Y in place of Dy, and only the DFT relaxation tells the two apart. There Dy is trivalent, with its 4f electrons held in the core, so their levels are left out of the gap.", "check_against_measurements": "This method missed its check: for six elements, differences between mean shifts were 0.32 V off, where 0.25 was allowed and predicting no change gives 0.44. That supports a large change's direction, and not its size. The other quantities are unchecked. Measured with Dy alone, in other stacks: about −0.25 V from a 1 nm cap, of which an unknown share reached the interface (Van Elshocht et al., Journal of Vacuum Science and Technology B 27, 209, 2009). No measured shift was compared for Rb.", "limits": "There is no silicon channel, gate metal or fixed charge, and the layer was put at the interface by hand. The potentials have no explicit long-range electrostatics. PET-MAD's energies favour large dipoles more than r²SCAN's do, so it probably exaggerates differences between layers. The slab's free faces can set its gap. The melt's height is fixed by an assumed volume for each oxide, which the added thickness mostly repeats.", "note": "This is one small glass. Its step scatters from glass to glass by 0.6 to 1.2 V, depending on the layer, so only the mean of many is a prediction. A state's shares are as our DFT code divides it among the atoms, and another division would give other shares.", "caution": "Some of these results are doubtful; see the notes after them.", "zero_of_the_shifts": "The blank only adds HfO₂ to HfO₂, which should shift nothing, yet its vacuum step lies 0.26 ± 0.05 V from that of the stack with no layer, for an unknown cause. So the zero of these shifts is unsure by about that much, and those from the blank were mostly more negative than the measured ones.", "threshold_shift_of_all_cells_V": {"mean": -0.789, "standard_error": 0.092, "cells": 127, "mean_from_the_stack_with_no_layer": -0.521}, "r2SCAN": {"vacuum_step_hafnia_less_silica_eV": -1.896, "slab_gap_eV": 3.061, "highest_filled_state_shares": {"O": 0.94, "Si": 0.05, "Hf": 0.0, "Dy": 0.0, "Rb": 0.01}, "lowest_empty_state_shares": {"O": 0.39, "Si": 0.0, "Hf": 0.61, "Dy": 0.0, "Rb": 0.0}, "threshold_shift_V": 0.221, "largest_force_left_eV_per_angstrom": 0.078, "dopants": {"Dy": {"effective_coordination_number": 5.66, "oxygen_bond_angstrom": 2.282, "share_of_its_oxygens_on_Si": 0.32, "share_of_its_oxygens_on_Hf": 0.72}, "Rb": {"effective_coordination_number": 5.99, "oxygen_bond_angstrom": 2.947, "share_of_its_oxygens_on_Si": 0.93, "share_of_its_oxygens_on_Hf": 0.14}}, "Si_O_Si_bridges": 43, "oxygens_on_one_Si": 10, "O_O_bonds": 0}, "structure_from_the_learned_potentials": {"cell_angstrom": [10.5, 10.5, 29.0], "elements": "O O O Si O O O Si Si Si O O O O Si O O O O O O O O O O Si Si O O O Si Si O Si O O Si O O O Si Si Si O Si O O Si O O O O O O O O Si O Si O O Si Si O Si O Si Si O Si O O O Hf O O Hf O O Hf O O O Hf O O Hf Hf Hf O O Hf Hf O O O Hf Hf O O O O O O O Hf O Hf Hf Hf O O O O O O O Hf O O Hf O O Hf O Hf O O O Hf Hf O Hf O O O O O O O O Hf Hf O O O Dy Dy Dy Dy Dy Rb O O Rb Dy O O O O O O", "tags": "100111011010110110000010100110101110001000001010011100100010110000110111221221111112122221112211212222122111121212221111221121111111212112222121111111111111111111", "positions_angstrom": [[9.912, 0.658, 12.644], [8.244, 7.063, 5.089], [1.873, 1.411, 6.908], [5.519, 2.425, 14.507], [3.73, 5.569, 12.474], [2.33, 6.282, 10.116], [1.326, 9.439, 7.177], [6.539, 6.262, 10.553], [9.974, 2.623, 9.606], [7.905, 9.722, 8.384], [7.505, 10.319, 11.877], [9.821, 8.393, 6.367], [6.941, 5.039, 11.614], [3.458, 4.054, 10.341], [4.308, 3.884, 6.297], [2.114, 10.47, 11.886], [7.817, 2.462, 12.108], [9.495, 9.501, 8.714], [7.973, 9.884, 5.174], [5.726, 4.216, 5.574], [7.394, 2.097, 5.441], [3.8, 10.243, 7.402], [1.388, 0.675, 14.26], [7.485, 3.846, 7.49], [7.476, 6.022, 9.244], [7.238, 3.66, 5.878], [0.405, 1.994, 6.657], [0.615, 2.954, 10.614], [5.779, 3.077, 10.276], [1.698, 5.361, 7.644], [6.372, 9.991, 14.802], [2.68, 9.256, 8.025], [4.982, 6.151, 10.158], [3.244, 9.446, 11.181], [9.021, 1.364, 10.175], [7.784, 0.582, 7.503], [1.443, 4.853, 6.113], [3.001, 4.612, 5.603], [4.928, 6.11, 15.879], [8.394, 4.509, 5.099], [8.338, 4.94, 8.348], [3.43, 1.327, 7.298], [1.965, 6.646, 8.583], [0.536, 7.417, 8.64], [6.415, 9.393, 11.056], [4.382, 4.26, 7.901], [9.141, 4.077, 9.443], [0.031, 8.687, 7.77], [7.431, 8.528, 7.346], [2.661, 9.508, 9.643], [4.865, 9.903, 11.199], [6.113, 8.639, 13.975], [0.649, 3.451, 6.021], [0.347, 5.81, 5.31], [6.827, 9.723, 9.534], [4.195, 2.248, 6.21], [9.213, 5.822, 5.625], [9.158, 5.789, 7.252], [6.532, 3.436, 11.722], [9.852, 1.128, 5.777], [3.042, 8.957, 15.003], [0.895, 10.321, 12.963], [8.248, 0.815, 5.95], [3.086, 7.684, 7.964], [8.273, 8.459, 5.93], [10.147, 2.132, 8.053], [3.622, 5.605, 10.895], [4.422, 3.319, 9.287], [3.798, 1.894, 8.77], [8.579, 1.044, 11.686], [3.264, 8.122, 12.044], [6.712, 7.76, 11.222], [8.957, 1.166, 21.635], [5.033, 10.002, 22.336], [4.815, 4.285, 17.763], [3.76, 2.86, 23.534], [5.232, 6.323, 22.023], [4.532, 8.098, 18.056], [9.266, 8.098, 21.207], [5.93, 2.5, 17.781], [5.474, 9.902, 16.17], [7.355, 5.714, 18.607], [4.536, 0.996, 17.835], [2.653, 7.885, 23.28], [9.672, 8.187, 18.176], [0.865, 4.536, 21.841], [5.126, 2.79, 21.993], [7.587, 1.123, 23.172], [0.195, 6.532, 21.823], [0.148, 9.585, 16.091], [2.026, 0.752, 17.664], [8.525, 1.038, 19.207], [2.413, 4.539, 23.143], [3.214, 9.84, 23.729], [8.774, 4.028, 21.428], [6.931, 7.082, 20.982], [10.294, 2.734, 22.1], [3.321, 0.914, 19.483], [5.832, 8.271, 22.825], [6.681, 6.11, 23.521], [3.619, 4.443, 21.498], [6.147, 4.508, 21.616], [4.474, 6.15, 19.635], [8.547, 9.644, 23.134], [0.958, 8.48, 22.371], [3.522, 4.282, 19.433], [2.203, 2.644, 19.51], [5.895, 9.698, 18.222], [8.714, 4.329, 19.419], [7.808, 7.744, 22.695], [7.394, 2.836, 19.104], [8.956, 2.793, 23.653], [6.43, 2.803, 15.803], [1.282, 2.869, 23.706], [1.383, 6.294, 23.584], [0.937, 0.877, 22.165], [2.136, 9.74, 19.753], [8.164, 7.58, 19.422], [9.995, 2.598, 19.793], [9.961, 4.329, 17.865], [10.044, 9.973, 21.572], [3.686, 7.913, 21.622], [10.119, 10.305, 19.682], [5.56, 6.37, 17.744], [5.97, 0.18, 23.911], [1.298, 7.973, 15.07], [4.753, 9.849, 19.984], [4.763, 2.654, 19.804], [10.266, 6.885, 15.88], [3.149, 7.978, 19.562], [0.755, 2.758, 17.976], [7.023, 7.977, 17.599], [7.719, 4.436, 23.019], [2.339, 6.289, 14.836], [6.25, 1.061, 21.607], [1.679, 6.69, 20.122], [7.119, 0.803, 17.761], [6.48, 2.875, 23.502], [9.111, 6.169, 23.031], [3.636, 1.063, 21.658], [3.838, 6.151, 23.542], [0.734, 9.708, 18.096], [2.512, 1.259, 23.304], [9.821, 1.18, 17.601], [7.978, 10.217, 15.128], [7.554, 9.617, 19.577], [8.734, 8.338, 16.146], [10.013, 1.118, 15.369], [0.539, 6.291, 18.081], [3.313, 0.442, 15.768], [3.249, 4.631, 15.888], [10.385, 5.655, 11.506], [5.664, 0.841, 14.118], [0.923, 2.719, 16.01], [2.453, 2.764, 12.477], [4.255, 7.354, 13.862], [3.969, 2.603, 15.059], [2.175, 4.663, 17.86], [0.536, 8.783, 13.366], [9.635, 6.084, 19.917], [5.637, 3.265, 13.098], [1.871, 8.06, 17.727]]}, "structure_after_r2SCAN": {"cell_angstrom": [10.5, 10.5, 29.0], "elements": "O O O Si O O O Si Si Si O O O O Si O O O O O O O O O O Si Si O O O Si Si O Si O O Si O O O Si Si Si O Si O O Si O O O O O O O O Si O Si O O Si Si O Si O Si Si O Si O O O Hf O O Hf O O Hf O O O Hf O O Hf Hf Hf O O Hf Hf O O O Hf Hf O O O O O O O Hf O Hf Hf Hf O O O O O O O Hf O O Hf O O Hf O Hf O O O Hf Hf O Hf O O O O O O O O Hf Hf O O O Dy Dy Dy Dy Dy Rb O O Rb Dy O O O O O O", "tags": "100111011010110110000010100110101110001000001010011100100010110000110111221221111112122221112211212222122111121212221111221121111111212112222121111111111111111111", "positions_angstrom": [[9.639, 0.681, 12.468], [8.244, 7.063, 5.089], [1.873, 1.411, 6.908], [5.039, 2.533, 14.262], [3.489, 5.548, 12.482], [2.268, 6.227, 10.097], [1.326, 9.439, 7.177], [6.48, 6.28, 10.523], [9.847, 2.593, 9.582], [7.905, 9.722, 8.384], [7.247, 10.388, 11.822], [9.821, 8.393, 6.367], [6.886, 5.081, 11.6], [3.435, 4.034, 10.319], [4.308, 3.884, 6.297], [1.941, 10.47, 11.832], [7.64, 2.503, 12.123], [9.495, 9.501, 8.714], [7.973, 9.884, 5.174], [5.726, 4.216, 5.574], [7.394, 2.097, 5.441], [3.8, 10.243, 7.402], [0.982, 0.738, 14.086], [7.485, 3.846, 7.49], [7.42, 6.008, 9.221], [7.238, 3.66, 5.878], [0.405, 1.994, 6.657], [0.432, 2.78, 10.676], [5.784, 3.121, 10.185], [1.698, 5.361, 7.644], [5.844, 10.166, 14.537], [2.68, 9.256, 8.025], [4.906, 6.147, 10.204], [3.072, 9.467, 11.108], [8.721, 1.435, 10.051], [7.784, 0.582, 7.503], [1.443, 4.853, 6.113], [3.001, 4.612, 5.603], [4.244, 6.134, 15.572], [8.394, 4.509, 5.099], [8.338, 4.94, 8.348], [3.43, 1.327, 7.298], [1.965, 6.646, 8.583], [0.536, 7.417, 8.64], [6.259, 9.393, 10.97], [4.382, 4.26, 7.901], [9.153, 4.109, 9.443], [0.031, 8.687, 7.77], [7.431, 8.528, 7.346], [2.512, 9.591, 9.59], [4.701, 9.869, 11.103], [5.766, 8.684, 13.893], [0.649, 3.451, 6.021], [0.347, 5.81, 5.31], [6.766, 9.723, 9.48], [4.195, 2.248, 6.21], [9.213, 5.822, 5.625], [9.158, 5.789, 7.252], [6.41, 3.506, 11.665], [9.852, 1.128, 5.777], [2.526, 9.005, 14.766], [0.61, 10.345, 12.777], [8.248, 0.815, 5.95], [3.086, 7.684, 7.964], [8.273, 8.459, 5.93], [10.147, 2.132, 8.053], [3.537, 5.577, 10.9], [4.409, 3.325, 9.259], [3.798, 1.894, 8.77], [8.314, 1.097, 11.564], [3.023, 8.094, 11.86], [6.637, 7.787, 11.166], [8.102, 1.31, 21.215], [4.179, 10.147, 21.916], [4.0, 4.387, 17.395], [2.905, 3.004, 23.113], [4.378, 6.467, 21.603], [3.764, 8.246, 17.655], [8.434, 8.235, 20.798], [5.159, 2.637, 17.468], [4.853, 10.097, 15.836], [6.576, 5.83, 18.206], [3.792, 1.104, 17.498], [1.798, 8.03, 22.86], [8.89, 8.328, 17.753], [0.01, 4.68, 21.42], [4.272, 2.934, 21.573], [6.732, 1.267, 22.751], [-0.66, 6.676, 21.403], [-0.584, 9.698, 15.682], [1.28, 0.864, 17.254], [7.783, 1.207, 18.801], [1.558, 4.683, 22.722], [2.359, 9.985, 23.308], [7.929, 4.181, 21.015], [6.091, 7.231, 20.547], [9.44, 2.878, 21.68], [2.509, 1.032, 19.081], [4.977, 8.416, 22.405], [5.827, 6.255, 23.1], [2.764, 4.587, 21.077], [5.292, 4.653, 21.196], [3.656, 6.284, 19.239], [7.692, 9.788, 22.713], [0.104, 8.625, 21.95], [2.7, 4.415, 19.031], [1.4, 2.767, 19.094], [5.159, 9.823, 17.888], [7.92, 4.472, 19.007], [6.953, 7.889, 22.274], [6.599, 2.977, 18.782], [8.101, 2.937, 23.233], [5.89, 2.922, 15.576], [0.427, 3.013, 23.285], [0.528, 6.439, 23.164], [0.082, 1.021, 21.745], [1.332, 9.845, 19.317], [7.384, 7.72, 19.013], [9.21, 2.759, 19.402], [9.157, 4.455, 17.442], [9.189, 10.117, 21.152], [2.832, 8.057, 21.202], [9.341, 10.448, 19.266], [4.794, 6.493, 17.406], [5.116, 0.324, 23.491], [0.753, 8.053, 14.912], [3.94, 9.969, 19.617], [3.937, 2.788, 19.422], [9.574, 6.992, 15.502], [2.353, 8.107, 19.138], [-0.007, 2.933, 17.555], [6.259, 8.106, 17.218], [6.864, 4.581, 22.598], [1.699, 6.368, 14.525], [5.395, 1.206, 21.186], [0.858, 6.847, 19.672], [6.345, 0.95, 17.45], [5.626, 3.02, 23.081], [8.257, 6.313, 22.61], [2.782, 1.208, 21.237], [2.983, 6.295, 23.122], [-0.062, 9.855, 17.67], [1.657, 1.404, 22.884], [9.099, 1.349, 17.176], [7.417, 10.476, 14.881], [6.796, 9.756, 19.222], [7.998, 8.425, 15.67], [9.459, 1.24, 14.941], [-0.269, 6.414, 17.66], [2.743, 0.528, 15.482], [2.5, 4.646, 15.518], [10.389, 5.714, 11.612], [5.147, 0.962, 13.771], [0.316, 2.933, 15.611], [2.363, 2.638, 12.239], [3.796, 7.429, 13.765], [3.477, 2.69, 14.782], [1.376, 4.81, 17.47], [0.183, 8.822, 13.102], [8.836, 6.224, 19.498], [5.35, 3.373, 12.901], [1.091, 8.186, 17.222]]}, "notes_on_the_results": {"known_limit": "Where our DFT code holds a lanthanide's 4f shell in the core, it uses pslibrary's PAW files with an added f projector. That projector was set by agreement with VASP, so a repeat in VASP isn't wholly independent. "}, "run_times": ["melt and quench of 2 cells with the learned potential PET-MAD, 64 runs (162 atoms): 2,013 to 7,165 s each on 4 vCPUs (AMD EPYC, Intel Xeon).", "r²SCAN relaxation in our DFT code, 127 runs (162 atoms): 134 to 1,082 s each on 16 vCPUs (AMD EPYC, Intel Xeon).", "HSE06 single point in our DFT code, 4 runs (162 atoms): 441 to 840 s each on 16 vCPUs (AMD EPYC, Intel Xeon)."]}